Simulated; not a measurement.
{"formula": "Na2PbHgF8", "space_group": "P2/m", "property": "refractive index and optical absorption", "method": {"name": "r²SCAN by independent particles, moved to HSE06's gap, without excitons, local fields, phonons or spin–orbit coupling", "program": "dft", "known_error": "In our tests on 54 crystals with direct gaps over 1.2 eV, it missed the refractive index measured below the gap by 3% on average, while Abbe numbers were about a quarter too high, and absorption near the edge was often only half the measured."}, "notes": ["If p, d or f levels of Pb and Hg form a band edge, spin–orbit coupling mixes them, which can brighten a weak or forbidden transition, though not one that parity forbids, and can shrink the spread between polarisations.", "The onsets rest on HSE06's gap, which is too narrow in such halides, and leave out excitons, which lower a real edge and so take back part of that error. In our tests on five, that gap lay from 1.5 eV under the measured edge of absorption to 0.3 above it.", "The remaining notes are on the crystal's structure and ground state.", "The gap of a halide in r²SCAN is typically 25 to 35% too narrow, by our tests."], "caution": "Some of these results are doubtful; see the notes after them.", "structure": {"cell": {"a": 5.02, "b": 7.38, "c": 5.025, "beta": 93.12}, "sites": [["Na", "2i", 0, 0.2514, 0], ["Pb", "1g", 0.5, 0, 0.5], ["Hg", "1h", 0.5, 0.5, 0.5], ["F", "2m", 0.1899, 0, 0.2146], ["F", "2n", 0.1992, 0.5, 0.2114], ["F", "4o", 0.3181, 0.2091, 0.7028]], "relaxed_in": "r²SCAN", "starting_structure": "a calculated one from the Alexandria database"}, "values": {"refractive_index_at_long_wavelengths": 1.52, "electronic_permittivity": 2.31, "refractive_index_at_589_nm": 1.54, "refractive_index_at_589_nm_by_polarisation": {"at 43° from c": 1.49, "along b": 1.55, "at 46° from a": 1.58}, "birefringence_at_long_wavelengths": 0.078, "birefringence_at_589_nm": 0.084, "abbe_number": 39, "onset_of_direct_absorption_at_1_per_μm_eV": 4.5, "onset_above_band_gap_eV": 0.46, "onset_of_direct_absorption_at_10_per_μm_eV": 4.9, "direct_absorption_at_589_nm_per_μm": 0, "efficiency_of_an_ideal_solar_cell_0.5_μm_thick_by_direct_absorption_percent": 0.0}, "ground_state": {"method": "r²SCAN", "program": "dft", "energy_above_hull_meV_per_atom": 20, "magnetic_order": "none"}, "notes_on_the_results": {"notes": ["Every transition is moved up by 1.23 eV, which makes the least direct gap 4.41 eV, as in HSE06. The band gap in HSE06 is 4.04 eV, and without phonons nothing is absorbed between the two.", "The transition across r²SCAN's least direct gap, at Γ, is forbidden or nearly so: its Kane energy 2|p|²/m is under 0.01 eV. The first transition at that point whose mean Kane energy is 1 eV or more lies 1.32 eV higher.", "Some polarisation reaches 1 per μm at 4.45 eV, but from 5.18 to 5.48 eV none does, and only at 5.72 eV do they all. The first polarisation lies along b and the last at 43° from c, 90° apart. In between, the strongest absorption falls back to 0.18 per μm, at 5.20 eV.", "Up to 11 eV, the mean ε₂, smoothed by 0.1 eV, has 5 peaks, of which the lowest in energy and the most prominent are 0.58 at 4.9 eV, 1.1 at 6.5 eV, 2.7 at 8.5 eV and 1.0 at 10.6 eV.", "Spin–orbit coupling, which is left out, narrows the least direct gap by 0.11 eV, and may move the onsets by as much.", "A weaker band lies below the main absorption, and the onset at 1 per μm may be either's."]}, "run_times": {"this_property": ["HSE06 single point with band energies (12 atoms, 60 k-points, bands at 6 k-points): 20 s on 16 vCPUs (Intel Xeon).", "r²SCAN single point with independent-particle optics (12 atoms, 96 k-points, 48-point k-mesh for the optics, 93 bands, k·p interpolation between the k-points): 79 s on 4 vCPUs (Intel Xeon).", "r²SCAN single point with independent-particle optics (12 atoms, 96 k-points, 1 k-point for the optics, 21 empty bands): 30 s on 4 vCPUs (Intel Xeon).", "Together these used 13 vCPU-minutes."]}}